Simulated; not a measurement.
{"formula": "Na5PuS5", "space_group": "C2/m", "property": "relaxed structure and formation energy", "method": {"name": "r²SCAN", "program": "dft", "known_error": "On compounds of Pa to Cm in our tests, with or without rVV10, it missed over 50 measured formation enthalpies by 0.07 to 0.08 eV per atom and 147 volumes by 2.2% on average."}, "notes": ["A learned potential took the relaxation's first steps, and DFT finished it. No distortion of lower symmetry was looked for, except any that an order of spins or orbitals brings, so the crystal may be unstable against one.", "The values with spin–orbit coupling rest on a further run, with no atom moved and the spins started along c. All the others leave it out. With Pa to Cm we haven't tested the coupling's effect on the formation energy against measurement, and it can differ much between functionals and between programs.", "The hull is built from a list of measured and predicted phases of these elements, in the same method. Most of those were relaxed by a learned potential and then loosely by DFT, which in a few left the potential's cell as it was.", "In our tests the cohesive energies of Th to Cm missed by up to 1 eV per atom.", "The density takes Pu's mass number as 244.", "A label such as Na1 counts that element's sites, in the structure's order.", "Our list of phases has no other structure of this formula, so none was compared.", "A partly filled 5f shell has several states in r²SCAN, and a calculation can end in one that is up to 0.1 eV per atom above the lowest, with another gap and another ranking of the magnetic orders.", "The moments on plutonium are the spins alone, without the orbital moment, which opposes the spin and is usually as large or larger. The real moments on plutonium, and their order, may be quite different, or they may vanish.", "Plutonium has no stable isotope, so this crystal is radioactive.", "r²SCAN can choose the wrong magnetic order, or give one to a crystal that really has none."], "values": {"formation_energy_eV_per_atom": -1.385, "energy_above_hull_meV_per_atom": 71, "cohesive_energy_eV_per_atom": 3.51, "band_gap_eV": 0.82, "gap_is_direct": true, "least_direct_gap_eV": 0.82, "density_g_per_cm3": 3.24, "volume_Å3_per_atom": 24.21, "magnetic_order": "antiferromagnetic", "kind_of_order_is_decided_in_this_method": true, "net_moment_μB_per_formula_unit": 0.0, "formation_energy_with_spin_orbit_eV_per_atom": -1.405, "band_gap_with_spin_orbit_eV": 0.84, "dimensions_of_bonding": 3, "is_polar": false, "nearest_neighbours_Å": {"Pu–S": 2.59, "Na–S": 2.68}, "neighbours": {"Na1": "4 S (2 at 2.68 and 2 at 2.84 Å) [NaS₄ square, angles 83 to 97°]", "Na2": "5 S at 2.78 to 2.95 Å [NaS₅ square pyramid]", "Na3": "5 S at 2.77 to 2.91 Å [distorted NaS₅ square pyramid]", "Pu": "6 S (2 at 2.59, 2 at 2.63 and 2 at 2.73 Å) [PuS₆ octahedron]", "S1": "2 Pu at 2.73 Å and 4 Na (2 at 2.91 and 2 at 2.94 Å)", "S2 and S3": "1 Pu at 2.59 to 2.63 Å and 5 Na at 2.68 to 2.95 Å"}, "shortest_distances_of_other_pairs_Å": {"Na–Na": 3.6, "Na–Pu": 3.93}, "lowest_mixture_of_other_formulas": [{"formula": "Na2PuS3", "space_group": "C2/m", "share_of_atoms": 0.545, "formation_energy_eV_per_atom": -1.695, "structure_is_by_analogy": true}, {"formula": "Na2S", "space_group": "Fm-3m", "share_of_atoms": 0.273, "formation_energy_eV_per_atom": -1.274, "structure_is_from": "the Materials Project"}, {"formula": "Na2S2", "space_group": "P6_3/mmc", "share_of_atoms": 0.182, "formation_energy_eV_per_atom": -1.007, "structure_is_from": "the Materials Project"}], "energy_above_that_mixture_meV_per_atom": 71}, "structure": {"cell": {"a": 13.073, "b": 5.469, "c": 7.853, "beta": 108.44}, "sites": [["Na", "2a", 0, 0, 0], ["Na", "4i", 0.3086, 0, 0.1775], ["Na", "4i", 0.3193, 0, 0.6406], ["Pu", "2c", 0, 0, 0.5], ["S", "2d", 0, 0.5, 0.5], ["S", "4i", 0.142, 0, 0.3328], ["S", "4i", 0.1532, 0, 0.8114]], "relaxed_in": "r²SCAN", "before_relaxation": {"source": "a calculated one from the Alexandria database", "space_group": "C2/m", "cell": {"a": 13.238, "b": 5.465, "c": 7.907, "beta": 108.34}, "sites": [["Na", "2a", 0, 0, 0], ["Na", "4i", 0.3066, 0, 0.1771], ["Na", "4i", 0.3177, 0, 0.6394], ["Pu", "2c", 0, 0, 0.5], ["S", "2d", 0, 0.5, 0.5], ["S", "4i", 0.1408, 0, 0.3319], ["S", "4i", 0.152, 0, 0.8101]]}}, "notes_on_the_results": {"notes": ["Through its 4 S, Na1 shares edges with 2 Na and 2 Pu, and corners with 12 Na (Na–S–Na 97 to 176°). Through its 5 S, Na2 shares edges with 6 Na and 2 Pu, and corners with 7 Na (Na–S–Na 94 to 180°) and 2 Pu. Through its 5 S, Na3 shares edges with 5 Na and 3 Pu, and corners with 9 Na (Na–S–Na 94 to 180°). Through its 6 S, Pu shares edges with 12 Na, and corners with 4 Na and 2 Pu (Pu–S–Pu 180°).", "The formation energy is relative to bcc Na, distorted δ-Pu (not its usual form, antiferromagnetic in r²SCAN, unlike the real metal) and orthorhombic S₈.", "Its gap is called direct or indirect in the zone of the magnetic cell, which is twice as large as the crystal's primitive cell and folds its bands. r²SCAN puts the filled 5f levels of plutonium too high and the empty ones too low, so the real gap may be much wider than r²SCAN's."]}, "run_times": {"relaxation_and_ground_state": ["The learned potential PET-OMat, first guess at the structure, which DFT may not use (11 atoms): 7 s on 4 vCPUs (AMD EPYC).", "r²SCAN single point, 4 runs (11 atoms, spin-polarised): from 30 s (36 k-points) to 60 s (72 k-points, light settings) on 4 vCPUs (AMD EPYC), summing to 2.8 min.", "r²SCAN single point, 9 runs (spin-polarised): from 17 s (11 atoms, 100 k-points, light settings) to 4.1 min (11 atoms, 240 k-points) on 16 vCPUs (Intel Xeon), summing to 10 min.", "r²SCAN relaxation (11 atoms, 72 k-points, spin-polarised, 7 steps): 2.3 min on 16 vCPUs (Intel Xeon).", "r²SCAN single point with band energies, 4 runs (22 atoms, spin-polarised): from 56 s (36 k-points, bands at 13 k-points) to 3.8 min (90 k-points, bands at 156 k-points) on 16 vCPUs (Intel Xeon), summing to 11 min.", "r²SCAN+SOC single point with band energies (22 atoms, 36 k-points, bands at 13 k-points): 7.4 min on 16 vCPUs (Intel Xeon).", "Together these used 8.4 vCPU-hours."]}}